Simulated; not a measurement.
{"material": "amorphous SiO₂/largely crystalline HfO₂ with an oxide layer of 50% Pm and 50% Sm, at 10.9×10¹⁴ cations/cm²", "family": "thinner and thicker dipole layers between amorphous silica and largely crystalline hafnia", "design": {"dopant": "Pm", "codopant": "Sm", "share": 50, "cations": 12}, "added_cations_1e14_per_cm2": {"Pm": 5.44, "Sm": 5.44}, "method": "Learned potentials made this structure. NEP89 quenched the two films, and PET-MAD relaxed them, and then, with every mass set to 25 u, melted the middle of the stack at 5000 K, held it at 3200 K for 4.5 ps, cooled it to 1400 K in 9 ps and then to 100 K, and relaxed it. r²SCAN in our DFT code at 500 eV (PAW, Γ point, dipole correction) then relaxed it for up to 12 steps, towards 0.12 eV/Å. Atoms tagged 0 stayed where the potentials put them, and those tagged 2 moved as one body. The undoped stacks' and crystalline oxides' values were calculated beforehand in our DFT code, with the same PAW files. A threshold shift is the vacuum step of a blank, which is the same stack with a layer of HfO₂, less this stack's. The learned potential is poor for open 4f shells, so it melted La in place of Pm, and only the DFT relaxation tells the two apart. There Pm is trivalent, with its 4f electrons held in the core, so their levels are left out of the gap. The learned potential is poor for open 4f shells, so it melted Y in place of Sm, and only the DFT relaxation tells the two apart. There Sm is trivalent, with its 4f electrons held in the core, so their levels are left out of the gap. The blank's layer has as many cations as this one. What HSE06 adds to the blank is taken from a blank with eight. No cell was tested for whether bonds still join the silica to the hafnia.", "check_against_measurements": {"summary": "At these doses this method failed its check, on La, Al and Y. With 4 cations their shifts from the blank were 0.165 V off (root mean square), where predicting no shift gives 0.166, and with 12 they were 0.37 V off, against 0.29. From the stack with no layer, which wasn't the check's zero, they were 0.05 and 0.20 V off. At both doses the three came out in the measured order, and differences between them were 0.04 and 0.31 V off, against 0.26 and 0.47 for predicting none. The measured values were interpolated or scaled from other doses. The other elements, and the gap, thickness and energy, are unchecked.", "properties": {}}, "limits": "There is no silicon channel, gate metal or fixed charge, and the layer was put at the interface by hand. The potentials have no explicit long-range electrostatics. PET-MAD's energies favour large dipoles more than r²SCAN's do, so it probably exaggerates differences between layers. The slab's free faces can set its gap. The melt's height is fixed by an assumed volume for each oxide, which the added thickness mostly repeats.", "caution": "Some of these results are doubtful; see the notes after them.", "zero_of_the_shifts": "The blank only adds HfO₂ to HfO₂, which should shift nothing, yet its vacuum step lies 0.41 ± 0.05 V from that of the stack with no layer, for an unknown cause. So the zero of these shifts is unsure by about that much, and those from the blank were mostly more negative than the measured ones.", "cells": 128, "threshold_shift_V": {"mean": -0.766, "standard_error": 0.071}, "added_thickness_angstrom": {"mean": 4.096, "standard_error": 0.022}, "slab_gap_r2SCAN_plus_HSE06_opening_eV": {"mean": 4.844, "standard_error": 0.042}, "energy_per_cation_from_crystalline_oxide_eV": {"mean": -0.196, "standard_error": 0.021}, "single_cells_shifts_V": [-1.62, 0.21, -0.07, 0.83, -1.57, -1.12, -0.1, -2.0, -0.74, -1.3, -1.11, -1.96, -0.19, -0.01, 0.08, -0.76, -0.11, 0.17, -0.72, -1.39, -0.96, -1.25, -1.14, -0.02, -0.93, -1.28, -0.83, -0.28, -2.54, -1.18, -1.89, -0.25, -1.7, -1.23, -0.29, -0.1, -1.84, -0.28, 0.18, -0.34, -0.31, -0.2, -1.04, 0.32, 0.01, -0.82, 0.58, -0.97, -0.28, -1.04, -1.84, 0.06, -1.04, 0.49, -0.66, -0.41, -0.96, 0.4, 0.46, -0.79, -1.98, 0.03, -1.07, -1.28, -1.36, -1.04, 0.17, 0.54, -0.62, -2.6, -0.86, -0.77, -1.89, -0.71, 0.2, -0.67, -3.11, -0.54, -2.05, -1.38, -0.34, -1.03, 0.15, -0.69, -1.1, -0.03, 0.8, -1.05, -1.6, 0.28, -0.63, -1.22, -0.14, -1.59, -1.33, -0.99, -0.46, -2.47, -0.5, -0.16, -1.46, -0.67, -0.07, -0.41, -1.71, -1.18, -1.03, -0.77, -1.79, -0.61, -2.12, 0.17, -1.68, -0.35, -0.98, 0.82, -0.06, -0.53, -1.34, -0.33, -0.33, -1.16, -0.44, 0.66, -0.65, -0.87, -1.22, -3.13], "report": "Means over 128 cells, each ± its standard error. Learned potentials melted, quenched and relaxed them, and r²SCAN relaxed their middles further.\nThreshold shift from the blank: −0.77 ± 0.07 V. Single cells scatter by 0.81 V, with quartiles of −1.24, −0.75 and −0.16 V.\nThat is a dipole of −0.19 ± 0.02 D for each added cation, counted positive where the hafnia's side is positive.\nFrom the stack with no layer, the shift would be −0.36 ± 0.08 V. At this dose that zero came nearer the measurements, on the three elements that were compared.\nFormal ionic charges on the same atoms, with no electronic screening, would give −1.17 ± 0.34 V from the blank.\nIn 4 of the cells, HSE06 at fixed atoms moves the shift by −0.03 ± 0.01 V. That isn't included.\nNo measured shift was compared for Pm.\nNo measured shift was compared for Sm.\nPm: effective coordination number 5.3, with Pm–O bonds of 2.37 Å. Of its oxygens, 44% also bind Si and 47% Hf. Its depths have a standard deviation of 2.4 Å.\nSm: effective coordination number 5.5, with Sm–O bonds of 2.33 Å. Of its oxygens, 42% also bind Si and 48% Hf. Its depths have a standard deviation of 2.4 Å.\nAgainst the stack with no layer, Si–O–Si bridges change by −3.6 ± 0.2 a cell, and oxygens on just one Si by +7.3 ± 0.4. Against the blank, whose HfO₂ itself opens about two bridges, they change by −1.3 ± 0.2 and +2.5 ± 0.4.\nThickness added to the stack with no layer: +4.10 ± 0.02 Å. The melt was held 4.29 Å taller, by an assumed 39.4 Å³ for each added cation with its oxygen, so this thickness mostly repeats an input.\nGap of the whole slab: 4.84 ± 0.04 eV, against 5.10 in the blank. It is r²SCAN's mean of 3.84 eV, plus the 1.01 eV that HSE06 adds in 4 of the cells.\nIn r²SCAN the highest filled state lies 95% on O, with 24% in the two unmelted outer layers. In r²SCAN the lowest empty state lies 51% on O, 30% on Hf, 7% on Pm, 7% on Si, 5% on Sm, with 48% in the two unmelted outer layers. A state's shares are as our DFT code divides it among the atoms, and another division would give other shares.\nEnergy to take in a cation from Pm₂O₃ (space group 206, relaxed in r²SCAN in VASP) and Sm₂O₃ (space group 206, relaxed in r²SCAN in VASP): −0.20 ± 0.02 eV. It includes what the fast quench leaves in the glass.\nThe learned potential is poor for open 4f shells, so it melted La in place of Pm, and only the DFT relaxation tells the two apart. There Pm is trivalent, with its 4f electrons held in the core, so their levels are left out of the gap.\nThe learned potential is poor for open 4f shells, so it melted Y in place of Sm, and only the DFT relaxation tells the two apart. There Sm is trivalent, with its 4f electrons held in the core, so their levels are left out of the gap.\nThe blank's layer has as many cations as this one. What HSE06 adds to the blank is taken from a blank with eight. No cell was tested for whether bonds still join the silica to the hafnia.\nr²SCAN's root mean square force on the melted atoms was 0.59 eV/Å before it relaxed them. The largest force left in a cell has a median of 0.13 eV/Å, and is at most 2.21.", "notes_on_the_results": {"known_limit": "Where our DFT code holds a lanthanide's 4f shell in the core, it uses pslibrary's PAW files with an added f projector. That projector was set by agreement with VASP, so a repeat in VASP isn't wholly independent. "}, "run_times": ["melt and quench of 2 cells with the learned potential PET-MAD, 64 runs (174 atoms): 3,325 to 5,804 s each on 4 vCPUs (AMD EPYC, Intel Xeon).", "r²SCAN relaxation in our DFT code, 128 runs (174 atoms): 193 to 1,130 s each on 16 vCPUs (AMD EPYC, Intel Xeon).", "HSE06 single point in our DFT code, 4 runs (174 atoms): 570 to 1,102 s each on 16 vCPUs (AMD EPYC, Intel Xeon)."]}